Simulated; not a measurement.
{"material": "AlN with Mg on 8.33% of the cation sites and Ti on 8.33% of the cation sites, as a (0001) film at -2% biaxial strain", "wanted": "its permittivity, stiffness and piezoelectric constants", "series": ["AlN with 4 Mg on cation sites and 4 Ti on cation sites, in a cell of 48 formula units, as a film: the strain changes", "AlN with 4 X on cation sites and 4 Ti on cation sites, in a cell of 48 formula units, as a film at -2% strain: the element X changes", "AlN with 4 Mg on cation sites and 4 X on cation sites, in a cell of 48 formula units, as a film at -2% strain: the element X changes", "AlN with n Mg on cation sites and n Ti on cation sites, in a cell of 48 formula units, as a film at -2% strain: the number n changes"], "method": "Plane-wave PAW DFT in our DFT code, at 0 K, in a neutral periodic cell of 48 formula units, Al40Mg4Ti4N48, with a smooth cutoff centred at 570 eV (510 in HSE06). Structures were searched with the learned potential PET-MAD, and relaxed on the forces of r²SCAN+rVV10. The cations are in one fixed quasi-random arrangement. The film is a bulk cell with no surfaces, whose plane is held at this strain from the same composition's stress-free wurtzite phase (positive is tensile). Its height is free. Values in r²SCAN, PBEsol and LDA are each relaxed again in that functional, on its own lattice. Gaps are between the last filled and the first empty level on four k-points that include Γ, after a search for lower electronic states, and HSE06's are on the r²SCAN+rVV10 structures. Optical permittivities and Born charges are by perturbation theory, on k-points that our DFT code refines. The ions' harmonic response, the stiffness and the Berry phases are by finite differences on the k-point (¼, ¼, ¼).", "definitions": "Permittivities are relative and at fixed strain, stiffnesses are at fixed field, and piezoelectric constants are the proper ones. All are those of one domain, with no part from moving walls, hopping defects or a change of phase. Axis 3 is c, from a cation to the anion that it bonds along c, and the tensors are averaged about it. d33f = e33/C33 and e31f = e31 − e33·C13/C33 are a clamped film's, kt² = e33²/(e33² + ε₀·ε33·C33), and the sound speed is the longitudinal one at open circuit. Stiffnesses are the slopes of the stress in the strained state, and C13 is that of σ3. The effective polar frequency is that at which one vibration with all the Born charges' strength would give the ions' part of the permittivity. The shifts are means along axis 3, for a field or a strain along it, and linearity is tested only there. Coordinations are Hoppe's effective ones.", "known_errors": ["Mean errors of r²SCAN+rVV10 against measurements at room temperature, with marks that were set beforehand: undoped wurtzites' stiffness, 5% on 15 values (mark 10%); undoped wurtzites' piezoelectric constants, 17% on 6 values (mark 20%); undoped wurtzites' static permittivity, 8% on 5 values (mark 15%); AlScN's stiffness, 5% on 14 values (mark 10%) and 8% on 6 changes with doping (mark 50%); AlScN's piezoelectric constants e, 10% on 11 values (mark 20%) and 22% on 2 changes with doping (mark 50%); AlScN's piezoelectric constants d, 13% on 7 values (mark 30%); d33 in wurtzite alloys other than AlScN, 57% on 4 values (mark 30%), which misses; their gain in d33, 37% on 6 changes with doping (mark 50%); AlN alloys' coupling, 36% on 7 values (mark 30%) and 65% on 2 changes with doping (mark 50%), which misses; AlN alloys' sound speed, 6% on 5 values (mark 7%) and 20% on 3 changes with doping (mark 50%); AlN alloys' static permittivity, 19% on 8 values (mark 20%); wurtzites' optical permittivity, 12% on 11 values (mark 10%) and 37% on 5 changes with doping (mark 50%), which misses.", "For AlN and its alloys alone, the sizes were off by these amounts: static permittivity −35 to +15% (9 values); constants e −13 to +24% (14 values); constants d −22 to +28% (9 values); coupling −4 to +94% (7 values); stiffness −16 to +14% (19 values); optical permittivity −6 to −3% (3 values).", "Most alloys' measured values are films' or resonators', and laboratories differ by up to about half, so that error may not all be the method's. Strained films, GaN's piezoelectric constants and hosts other than AlN, GaN and ZnO weren't checked against measurements.", "Against denser k-meshes, in three alloys, the semilocal permittivities, stiffnesses and e33 moved by 0.2% at most, and the shears' e by under 2%.", "In 8 polar cells VASP, along our DFT code's patterns of shifts, differed on average by 12.6% in the ions' part of ε33, 1.2% in e33 and 0.3% in C33.", "In 12 nitride alloys, the standard deviation between two or three quasi-random arrangements was 0 to 8% in e33, 1 to 12% in d33f and 0 to 5% in ε33."], "phases": {"wurtzite": {"static_permittivity_33": {"r²SCAN+rVV10": 10.3, "r²SCAN": 10.33, "PBEsol": 11.05, "LDA": 10.8}, "static_permittivity_11": {"r²SCAN+rVV10": 8.27, "r²SCAN": 8.29, "PBEsol": 8.85, "LDA": 8.66}, "optical_permittivity_33": {"r²SCAN+rVV10": 4.89, "r²SCAN": 4.87, "PBEsol": 5.35, "LDA": 5.27}, "optical_permittivity_11": {"r²SCAN+rVV10": 4.54, "r²SCAN": 4.53, "PBEsol": 4.95, "LDA": 4.87}, "e33_C_per_m2": {"r²SCAN+rVV10": 1.38, "r²SCAN": 1.33, "PBEsol": 1.45, "LDA": 1.54}, "e31_C_per_m2": {"r²SCAN+rVV10": -0.71, "r²SCAN": -0.69, "PBEsol": -0.74, "LDA": -0.77}, "e15_C_per_m2": {"r²SCAN+rVV10": -0.41, "r²SCAN": -0.39, "PBEsol": -0.43, "LDA": -0.45}, "d33f_pm_per_V": {"r²SCAN+rVV10": 3.74, "r²SCAN": 3.61, "PBEsol": 4.26, "LDA": 4.31}, "e31f_C_per_m2": {"r²SCAN+rVV10": -1.15, "r²SCAN": -1.11, "PBEsol": -1.24, "LDA": -1.31}, "thickness_coupling_kt2_percent": {"r²SCAN+rVV10": 5.4, "r²SCAN": 5.0, "PBEsol": 6.0, "LDA": 6.5}, "C33_GPa": {"r²SCAN+rVV10": 370, "r²SCAN": 369, "PBEsol": 341, "LDA": 356}, "C11_GPa": {"r²SCAN+rVV10": 400, "r²SCAN": 399, "PBEsol": 371, "LDA": 388}, "C12_GPa": {"r²SCAN+rVV10": 169, "r²SCAN": 166, "PBEsol": 162, "LDA": 171}, "C13_GPa": {"r²SCAN+rVV10": 119, "r²SCAN": 117, "PBEsol": 118, "LDA": 125}, "C44_GPa": {"r²SCAN+rVV10": 102, "r²SCAN": 103, "PBEsol": 92, "LDA": 96}, "sound_speed_along_c_km_per_s": {"r²SCAN+rVV10": 10.73, "r²SCAN": 10.71, "PBEsol": 10.37, "LDA": 10.5}, "gap_eV": {"r²SCAN+rVV10": 2.35, "r²SCAN": 2.36, "PBEsol": 2.05, "LDA": 2.04, "HSE06": 3.28}, "lattice_constants_A": {"r²SCAN+rVV10": [3.084, 5.049], "r²SCAN": [3.088, 5.055], "PBEsol": [3.093, 5.058], "LDA": [3.068, 5.017]}, "what_explains_them_in_r²SCAN+rVV10": {"c_over_a": 1.637, "mean_u": 0.3783, "least_and_most_buckling_of_a_column_A": [0.49, 0.67], "volume_per_cation_site_A3": 20.79, "density_g_per_cm3": 3.394, "by_element": {"Al": {"coordination": 4.0, "bond_A": 1.873, "bader_charge_e": 2.5, "born_charge_11_33_e": [2.57, 2.72], "shift_against_N_pm_per_MV_per_cm": 0.21, "shift_against_N_pm_per_percent_of_strain": 0.8}, "Mg": {"coordination": 4.0, "bond_A": 2.018, "bader_charge_e": 1.69, "born_charge_11_33_e": [1.82, 2.09], "shift_against_N_pm_per_MV_per_cm": 0.21, "shift_against_N_pm_per_percent_of_strain": 1.14}, "Ti": {"coordination": 4.0, "bond_A": 1.907, "bader_charge_e": 2.04, "born_charge_11_33_e": [3.43, 3.79], "shift_against_N_pm_per_MV_per_cm": 0.29, "shift_against_N_pm_per_percent_of_strain": 1.82}, "N": {"coordination": 3.9, "bond_A": 1.884, "bader_charge_e": -2.39, "born_charge_11_33_e": [-2.58, -2.75]}}, "mean_stress_in_the_plane_GPa": -9.2, "effective_polar_frequency_11_33_per_cm": [678, 600], "ions'_part_of_the_permittivity_33": {"linear": 5.41, "between fields of ±1 MV/cm": 5.4}, "with_the_ions_clamped": {"e33_C_per_m2": -0.59, "C33_GPa": 475}, "ions'_part_of_e33_C_per_m2": {"linear": 1.97, "between strains of ±0.5%": 1.97}}}}, "changes": {"from": "AlN with Mg on 8.33% of the cation sites and Ti on 8.33% of the cation sites, as a (0001) film at 0% biaxial strain", "the wurtzite phase's static permittivity along c": {"r²SCAN+rVV10": -0.62, "r²SCAN": -0.61, "PBEsol": -0.72, "LDA": -0.71, "methods_agree_on_the_sign": "yes"}, "the wurtzite phase's e33, in C/m²": {"r²SCAN+rVV10": -0.45, "r²SCAN": -0.44, "PBEsol": -0.48, "LDA": -0.48, "methods_agree_on_the_sign": "yes"}, "the wurtzite phase's d33 with its plane clamped, in pm/V": {"r²SCAN+rVV10": -2.14, "r²SCAN": -2.07, "PBEsol": -2.53, "LDA": -2.52, "methods_agree_on_the_sign": "yes"}, "the wurtzite phase's thickness coupling kt², in %": {"r²SCAN+rVV10": -4.6, "r²SCAN": -4.4, "PBEsol": -5.2, "LDA": -5.4, "methods_agree_on_the_sign": "yes"}, "the wurtzite phase's C33, in GPa": {"r²SCAN+rVV10": 58, "r²SCAN": 57, "PBEsol": 56, "LDA": 60, "methods_agree_on_the_sign": "yes"}}, "r²SCAN+rVV10_structure_of_the_wurtzite_phase": {"cell_A": [[9.252, 0.0, 0.0], [0.0, 10.684, 0.0], [0.0, 0.0, 10.098]], "fractional_positions": {"Al": "0.9992 0.9994 0.9983; 0.1669 0.2479 0.9979; 0.0025 0.1637 0.2509; 0.1641 0.4103 0.2510; 0.0003 0.9991 0.5015; 0.1666 0.2463 0.5023; 0.9993 0.1660 0.7501; 0.1646 0.4131 0.7494; 0.0024 0.5003 0.9951; 0.1642 0.7523 0.9969; 0.0002 0.6680 0.2547; 0.1649 0.9217 0.2514; 0.9986 0.5010 0.5062; 0.1608 0.7557 0.5036; 0.0002 0.6680 0.7496; 0.1651 0.9181 0.7515; 0.3338 0.9989 0.9964; 0.5011 0.2501 0.9992; 0.3329 0.1667 0.2493; 0.4994 0.4091 0.2497; 0.4995 0.2453 0.5022; 0.3347 0.1631 0.7509; 0.3321 0.4971 0.0018; 0.4997 0.7516 0.9930; 0.5019 0.9254 0.2539; 0.5032 0.7560 0.5039; 0.4995 0.9174 0.7505; 0.8323 0.2493 0.9940; 0.6650 0.1631 0.2529; 0.6674 0.9991 0.5018; 0.8336 0.2459 0.5033; 0.6652 0.1662 0.7494; 0.8336 0.4168 0.7511; 0.6650 0.4997 0.9930; 0.8361 0.7518 0.9940; 0.8340 0.9219 0.2538; 0.6693 0.4994 0.5061; 0.8364 0.7528 0.5044; 0.6692 0.6687 0.7486; 0.8352 0.9173 0.7503", "Mg": "0.3324 0.0015 0.5014; 0.5009 0.4131 0.7507; 0.3326 0.6695 0.7536; 0.6673 0.0008 0.9971", "Ti": "0.3308 0.6691 0.2398; 0.3316 0.4980 0.4960; 0.8354 0.4142 0.2482; 0.6691 0.6702 0.2492", "N": "0.9989 0.0011 0.1874; 0.1645 0.2490 0.1865; 0.9993 0.1664 0.4382; 0.1578 0.4146 0.4372; 0.9994 0.0025 0.6883; 0.1656 0.2481 0.6899; 0.9996 0.1670 0.9388; 0.1670 0.4154 0.9391; 0.0034 0.5019 0.1877; 0.1602 0.7528 0.1887; 0.9983 0.6638 0.4397; 0.1551 0.9128 0.4329; 0.0001 0.4994 0.6917; 0.1556 0.7558 0.6865; 0.0010 0.6648 0.9394; 0.1650 0.9170 0.9417; 0.3328 0.0001 0.1886; 0.5018 0.2471 0.1891; 0.3320 0.1798 0.4320; 0.5078 0.4157 0.4375; 0.3311 0.9982 0.7013; 0.4989 0.2380 0.6840; 0.3335 0.1677 0.9413; 0.4977 0.4183 0.9537; 0.3311 0.4944 0.1969; 0.5027 0.7557 0.1873; 0.3328 0.6728 0.4336; 0.5102 0.9129 0.4356; 0.3215 0.4949 0.6750; 0.5110 0.7534 0.6855; 0.3312 0.6641 0.9619; 0.4909 0.9110 0.9358; 0.6693 0.0005 0.1988; 0.8341 0.2479 0.1879; 0.6687 0.1672 0.4396; 0.8346 0.4152 0.4383; 0.6694 0.9998 0.6901; 0.8344 0.2515 0.6891; 0.6666 0.1788 0.9338; 0.8351 0.4184 0.9421; 0.6643 0.4994 0.1881; 0.8375 0.7521 0.1883; 0.6694 0.6652 0.4376; 0.8347 0.9159 0.4409; 0.6780 0.5054 0.6875; 0.8350 0.7504 0.6894; 0.6680 0.6667 0.9413; 0.8446 0.9114 0.9343"}}, "run_times": ["one phase's search with PET-MAD, and its r²SCAN+rVV10 relaxations in our DFT code, 2 runs (96 atoms): 142 to 218 s each on 4 vCPUs (AMD EPYC).", "one phase's r²SCAN+rVV10 relaxations in our DFT code as a clamped film, with starts and steps from PET-MAD (96 atoms): 155 s on 8 vCPUs (AMD EPYC).", "r²SCAN+rVV10 relaxations and responses to fields and strains, for 1 phase, in our DFT code (96 atoms): 1,103 s on 16 vCPUs (Intel Xeon).", "the phases relaxed again in r²SCAN, in our DFT code, with steps from PET-MAD (96 atoms): 132 s on 8 vCPUs (Intel Xeon).", "r²SCAN relaxations and responses to fields and strains, for 1 phase, in our DFT code (96 atoms): 577 s on 16 vCPUs (Intel Xeon).", "the phases relaxed again in PBEsol, in our DFT code, with steps from PET-MAD (96 atoms): 119 s on 8 vCPUs (Intel Xeon).", "PBEsol relaxations and responses to fields and strains, for 1 phase, in our DFT code (96 atoms): 927 s on 16 vCPUs (Intel Xeon).", "the phases relaxed again in LDA, in our DFT code, with steps from PET-MAD (96 atoms): 61 s on 8 vCPUs (Intel Xeon).", "LDA relaxations and responses to fields and strains, for 1 phase, in our DFT code (96 atoms): 153 s on 16 vCPUs (AMD EPYC).", "HSE06 single points in our DFT code, with a search for lower electronic states (96 atoms): 196 s on 16 vCPUs (Intel Xeon)."]}